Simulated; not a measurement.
{"formula": "Sc3Au4Zn2In2", "space_group": "P-3m1", "property": "orbital make-up of the electronic states", "method": {"name": "r²SCAN, with Löwdin's projections of the states", "program": "our DFT code", "known_error": "In our tests on 61 crystals, our DFT code and VASP agreed within 0.05 eV on a centre and 1 point on a share nine times in ten, but another choice of orbitals often changes a share by 10 to 60% of itself, and typically moves a centre by 0.1 eV, or by 0.3 for an early metal's d and 0.7 for a metal's p."}, "notes": ["Our DFT code projects the states on free atoms' orbitals, made orthogonal by Löwdin's method, and our own script averages over energy, so counts and shares are approximate.", "A shell's centre is the mean energy of the middle 80% of its filled states, over all its element's atoms, and its marks are the means around their 10% and 90% points. Its count includes its share of the bonds, so a formally empty shell has one too.", "In our tests against measurement (in arXiv:1505.05245 and arXiv:2007.11150), r²SCAN put the d states of Zn and Cd 1.6 to 3.2 eV too high.", "Energies are from the Fermi level, and states are counted down to −12 eV, or −17 for Sc 3d, Zn 3d, In 5s and In 5p. A shell may have gaps between its marks, so its centre is a mean and needn't be a level. Weight in a distant band can pull a mark far out, and the centre too.", "Densities of states are of both spins, and are converged to about 5%, except beside narrow peaks and in dips. Those at the Fermi level are averaged over about 0.1 eV, so beside a steep edge they take in its tail.", "The rest of the states lies in shells that aren't named, such as most elements' outer s, or in no orbital, as between the atoms. Most metals' empty p shells aren't projected on, so their neighbours' counts and shares take in part of that weight.", "The d shell of Sc is wide enough to take in part of the neighbours' states, so its weight in the filled states and at the Fermi level can be too high.", "These states are calculated without spin–orbit coupling, which would split Au 5d and In 5p."], "values": {"filled_shells": {"Sc 3d": {"electrons_per_atom": 1.9, "centre_eV": -2.05, "lower_mark_eV": -5.9, "upper_mark_eV": -0.2}, "Au 5d": {"electrons_per_atom": 9.6, "centre_eV": -5.1, "lower_mark_eV": -6.3, "upper_mark_eV": -4.2}, "Zn 3d": {"electrons_per_atom": 10.0, "centre_eV": -7.36, "lower_mark_eV": -7.6, "upper_mark_eV": -6.5}, "In 5s": {"electrons_per_atom": 1.3, "centre_eV": -5.53, "lower_mark_eV": -8.7, "upper_mark_eV": -1.6}, "In 5p": {"electrons_per_atom": 2.3, "centre_eV": -3.17, "lower_mark_eV": -7.1, "upper_mark_eV": -0.4}}, "states_at_the_fermi_level_per_eV_per_atom": 0.52, "mean_states_per_eV_per_atom_in_ranges_from_the_fermi_level": {"−1.5 to 0 eV": 0.49, "−0.3 to 0 eV": 0.51, "0 to 0.3 eV": 0.52, "0 to 1.5 eV": 0.57}, "shares_at_the_fermi_level_percent": {"Sc 3d": 49, "In 5p": 18, "Au 5d": 5, "In 5s": 1, "the rest": 26}, "states_at_the_fermi_level_per_eV_per_atom_of_its_element": {"Sc 3d": 0.92, "Au 5d": 0.073, "Zn 3d": 0.009, "In 5s": 0.042, "In 5p": 0.52}}, "structure": {"cell": {"a": 4.47, "c": 12.635}, "sites": [["Sc", "1a", 0, 0, 0], ["Sc", "2c", 0, 0, 0.2475], ["Au", "2d", "1/3", "2/3", 0.1162], ["Au", "2d", "1/3", "2/3", 0.6538], ["Zn", "2d", "1/3", "2/3", 0.8705], ["In", "2d", "1/3", "2/3", 0.4279]], "relaxed_in": "r²SCAN", "starting_structure": "a calculated one from the Alexandria database"}, "ground_state": {"method": "r²SCAN", "program": "our DFT code", "energy_above_hull_meV_per_atom": 52, "magnetic_order": "none"}, "notes_on_the_results": {"notes": ["Within 1.5 eV of the Fermi level the density of states, per eV and atom and averaged over about 0.1 eV, is highest (0.68) at +0.55 eV. Within 1.5 eV of the Fermi level it is lowest (0.32) at −1.40 eV."]}, "run_times": {"this_property": ["Our DFT code, r²SCAN single point with density of states (11 atoms, 243 k-points, 1,734-point k-mesh for the density of states): 35 s on 16 vCPUs (Intel Xeon)."]}}